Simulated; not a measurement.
{"step": "NH3* + Br* → NH2* + HBr*", "face": "Mo(321)", "about": "Part of a network of reactions for the thermal atomic layer deposition of Mo on itself. The slab was cut from the crystal at rev-vdW-DF2's lattice (a = 3.149 Å), and is 8.2 Å thick, with its lowest 45% of atoms held. It has narrow (110) terraces, between close-packed steps. In rev-vdW-DF2's tests of this slab with Cl, CO and an adatom, a finer k-mesh than the energies' moved an energy of adsorption by up to 0.02 eV (0.9%), a wider cell (where the site was the same) by 0.010 eV (0.5%), and more held layers by 0.007 eV (0.4%), where the percentages are of those energies' mean size.", "method": "Plane-wave PAW DFT in our DFT code. rev-vdW-DF2 made the structures and vibrations, from starts that learned potentials proposed, and r²SCAN+rVV10, optB88-vdW and RPBE are single points on those structures. optB88-vdW is close kin to rev-vdW-DF2, so their agreement shows little, and RPBE has no dispersion, so it binds large fragments too weakly. A star marks what is adsorbed. Each fragment is alone in its cell on a clean face, where a film that grows is crowded and rough. Energies are electronic, with no zero-point energy unless they say so. The slab is Mo66, with its lowest 30 atoms held, in a cell of 1.11 nm² by 25 Å, with a dipole correction. Its k-mesh is 2×2 shifted for structures and 3×3 for energies, which are extrapolated from a Gaussian smearing of 0.2 eV. Each energy had a search for lower electronic states. rev-vdW-DF2's also tested for a magnet, and the other methods have spin only where it found one. Wavenumbers are with the slab held still, so by the reduced mass the stretch of a bond to one of its atoms is too low, by up to about half where that atom is much the lighter. Reactants and products are each at their lowest found, and apart, from runs that aren't among those timed here. Atoms count as bonded within 1.22 times the sum of their covalent radii plus 0.1 Å, and hollows of different stacking aren't told apart.", "search": "The learned potential PET-MAD began 36 scans and 80 guesses with the bonds half made, and refined the lowest, which it also tried at 24 other places. Another learned potential climbed from 32 copies of the lowest tops. DFT tried 2 of the lowest paths, and a lower one may exist. Moves between sites and conformers are taken to be faster than the step. One calculator jumped between all these structures, which is the likely cause of any warning on its trajectory's energy.", "known_errors": ["Against 15 barriers of small molecules on Ru, Rh, Ir and NiAl, derived from measurements (three are those of functionals that match molecular beams, one of them RPBE), the mean absolute error was 0.41 eV (46% of the mean size) in rev-vdW-DF2, 0.50 (55%) in r²SCAN+rVV10, 0.35 (39%) in optB88-vdW and 0.16 (18%) in RPBE. On average rev-vdW-DF2 put the 7 from the gas 0.56 eV (77%) too low, the 5 splittings on the surface 0.29 eV (31%) too low and the 3 recombinations 0.28 eV (22%) too high. In rev-vdW-DF2, 29 differences between them of over 0.2 eV (0.87 on average) were 58% off, and 86% had the right sign. So rev-vdW-DF2 missed our pass mark (0.2 eV and 25%, with differences under 50% off and 85% right in sign). RPBE met it. Trends between faces are barely tested. No measured case had a halogen, a precursor or a large ligand, or was on Mo or a silicide.", "A random 162 steps were searched again on PET-MAD alone, about three times as hard and from another seed. In rev-vdW-DF2 its top was over 0.1 eV lower (about 14% of a typical barrier) in 24, and that much higher in 11. Only 10 of the lower ones were converged saddles that lead to the products, and those were at most 0.5 eV lower.", "As a test of the program alone, VASP made r²SCAN+rVV10 single points on the same structures for 1099 steps of smaller fragments without spin. Its barriers differed from our DFT code's by a mean 0.004 eV (0.6% of their mean size), and by at most 0.03."], "outcome": "On the lowest proposed path DFT couldn't converge this step's saddle, so the barrier is only an estimate, which may be too high or too low. The top is no stationary point: DFT relaxed it with its reacting coordinates held where PET-MAD's path was highest, and with springs on any other bond within the adsorbate that was about to part. ", "reaction_energy_eV": {"rev-vdW-DF2": 1.42, "r²SCAN+rVV10": 1.52, "optB88-vdW": 1.45, "RPBE": 1.54, "range": "0.12 eV, 8% of their mean size (0.10 eV without RPBE)", "signs": "agree"}, "in_rev-vdW-DF2": {"apart": {"NH3*": "N to 1 Mo", "Br*": "Br to 2 Mo", "HBr*": "Br to 2 Mo", "NH2*": "N to 2 Mo"}, "at_the_top": {"bonds_to_the_slab_Å": {"N1–Mo(s)": [2.15, 2.17], "Br5–Mo(s)": [2.73]}, "own_bonds_Å": {"N1–H3": 1.03, "N1–H4": 1.02, "H2–Br5": 1.45}, "bader_charge_e": -0.58, "bader_charges_e": {"N1": -1.23, "H2": 0.1, "H3": 0.36, "H4": 0.35, "Br5": -0.15}, "work_function_eV": {"clean": 4.45, "with_it": 3.71}, "d_band_centre_of_the_bonded_atoms_when_clean_eV": -0.15, "largest_move_of_a_slab_atom_Å": 0.1, "wavenumbers_cm-1": "280i 32i 19 92 118 243 309 468 549 649 663 1470 2233 3341 3422", "structure_Å": "N1 0.00 0.00 1.71; H2 2.80 -2.20 3.51; H3 0.62 0.69 2.14; H4 -0.50 -0.50 2.45; Br5 2.98 -3.42 2.75; Mo(s) 0.80 -1.12 0.06; Mo(s) -1.20 0.80 0.09; Mo(s) 2.79 -2.99 0.06"}}, "run_times": ["a search for a fragment's poses with the learned potential PET-MAD (70 atoms): 137 s on 16 vCPUs (AMD EPYC).", "a search for a step's saddles with the learned potential PET-MAD (71 atoms): 785 s on 16 vCPUs (AMD EPYC).", "rev-vdW-DF2 search for a saddle and its ends in our DFT code, with the learned potential PET-MAD choosing the steps, 2 runs (71 atoms): 596 to 1,983 s each on 16 vCPUs (AMD EPYC).", "rev-vdW-DF2 relaxation of a slab in our DFT code (66 atoms): 29 s on 16 vCPUs (AMD EPYC).", "rev-vdW-DF2 single point on a slab in our DFT code, with a search for lower electronic states, 3 runs (66 to 71 atoms): 16 to 383 s each on 16 vCPUs (AMD EPYC).", "r²SCAN+rVV10 single point on a slab in our DFT code, with a search for lower electronic states, 2 runs (66 to 71 atoms): 117 to 280 s each on 16 vCPUs (AMD EPYC, Intel Xeon).", "optB88-vdW single point on a slab in our DFT code, with a search for lower electronic states, 2 runs (66 to 71 atoms): 36 to 79 s each on 16 vCPUs (AMD EPYC).", "RPBE single point on a slab in our DFT code, with a search for lower electronic states, 2 runs (66 to 71 atoms): 34 to 50 s each on 16 vCPUs (AMD EPYC).", "searches for saddles and their ends with a learned potential, and not DFT (71 atoms): 37 s on one shared H100.", "rev-vdW-DF2 force constants of an adsorbate by finite differences in our DFT code (71 atoms): 1,312 s on 16 vCPUs (Intel Xeon)."]}